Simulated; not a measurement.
{"formula": "Ba2Au2In", "space_group": "P4/mbm", "property": "plasma frequency and Fermi velocity", "method": {"name": "r²SCAN", "program": "The DFT code and BoltzTraP2 26.3.1", "known_error": "In our tests on 28 metals, its plasma frequencies missed the measured ones by 13% in the median and were mostly too high, most of all in the magnets Fe and FeSn, at 1.7 and 2.6 times the measured."}, "notes": ["BoltzTraP2 interpolated the bands from 1116 irreducible k-points. The sums over the Fermi surface are at 300 K, without spin–orbit coupling. The plasma frequency is Drude's, unscreened. All electrons are taken to have one mean free path λ, which isn't calculated. Correlations that make electrons heavier are left out."], "caution": "The crystal's structure or ground state is in some doubt; see the notes after the results.", "values": {"plasma_frequency_eV": 3.26, "rms_fermi_velocity_1e5_m_per_s": 4.23, "resistivity_times_mean_free_path_1e-16_ohm_m2": 21.4, "lowest_plasma_frequency_eV": 3.08, "highest_plasma_frequency_eV": 3.6, "resistivity_times_mean_free_path_along_best_axis_1e-16_ohm_m2": 19.5, "resistivity_times_mean_free_path_along_worst_axis_1e-16_ohm_m2": 22.5}, "structure": {"cell": {"a": 8.501, "c": 4.363}, "sites": [["Ba", "4g", 0.1788, 0.6788, 0], ["Au", "4h", 0.3785, 0.8785, 0.5], ["In", "2b", 0, 0, 0.5]], "relaxed_in": "r²SCAN", "starting_structure": "a calculated one from the Alexandria database"}, "ground_state": {"method": "r²SCAN", "program": "dft", "energy_above_hull_meV_per_atom": 46, "magnetic_order": "none"}, "notes_on_the_results": {"notes": ["The plasma frequency is 3.08 eV in the ab plane and 3.60 along c, with a root mean square of 3.26. On their own k-mesh, these sums have 0.72 states per eV and atom at the Fermi level.", "The resistivity times λ is 22.5 × 10⁻¹⁶ Ω m² in the ab plane and 19.5 along c, with a harmonic mean of 21.4.", "The remaining notes are on the crystal's structure and ground state.", "Another structure of this formula, one from Alexandria in space group C2/c, lies 18 meV per atom below the crystal."]}, "run_times": {"this_property": ["r²SCAN single point with band energies (10 atoms, 160 k-points, bands at 36 k-points): 25 s on 4 vCPUs (Intel Xeon).", "r²SCAN single point with band energies, 8 runs (10 atoms, 160 k-points): from 7 s (bands at 180 k-points) to 61 s (bands at 320 k-points) on 16 vCPUs, summing to 4.4 min.", "BoltzTraP2, band interpolation and Boltzmann transport, 5 runs (10 atoms, 7 bands): from 2 s (36 irreducible k-points) to 10 s (1,116 irreducible k-points) on 4 vCPUs (AMD EPYC), summing to 24 s.", "Together these used 74 vCPU-minutes."]}}